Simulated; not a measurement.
{"material": "amorphous Ca₂Y₂O₅ on 4H-SiC", "family": "amorphous insulators on GaN and silicon carbide", "design": {"channel": "4H-SiC", "host": "Y", "guest": "Ca", "share": 0.5, "nitrogen": 0}, "what": "one cell of amorphous Ca₂Y₂O₅", "formula": "Ca24Y24O60", "method": "Quenched from the melt with the learned potential PET-MAD, which also gave the vibrations, and relaxed with its cell in r²SCAN (our DFT code). The gap with vibrations is from one snapshot, so its difference from the gap at rest is noisy. A gap is at Γ. It passes over one filled level for every 20 anions, and up to as many empty ones that are spread over fewer than ten atoms. The optical permittivity is from r²SCAN in VASP.", "check_against_measurements": {"summary": "Barriers for holes were compared with 18 photoemission values from three groups, mostly of simple oxides on GaN. A change of insulator within one group's values was 0.63 eV off, against 1.03 eV for predicting no change, but among the metal oxides alone it was hardly better than predicting no change. Barriers for electrons failed the same check (1.6 eV off, no better than no change), and oxynitrides, the interface's own dipole and the other properties are unchecked.", "properties": {"barrier for holes": {"bar": "missed, with an error in a change of 0.63 eV, where 0.5 was allowed and predicting no change gives 1.03", "least_change_taken_as_resolved": "0.65 eV"}}, "failed": {"barrier for electrons": "an error in a change of 1.63 eV, against a bar of 0.50 and 1.60 for predicting no change"}}, "known_limit": "Against 12 measured cases on GaN and SiC, ten of this method's conduction edges were within about 0.8 eV, as often high as low. MgO's was about 3 eV too low, and that of an oxide of Al and Ti 1.5 eV too high. So a change in the barrier for electrons between insulators was no better than predicting none.", "caveats": ["By our own rule, a cell is partly crystallised if its cations' strongest Bragg peak is over half a perfect crystal's. Glassy ones have 0.15 to 0.4 of it, and some lie between.", "The hybrid's gaps of these glasses can miss those of real films by about 2 eV either way. Silica's is 9.9 eV against a measured 8.9 (Afanas'ev and Stesmans, 2000), and MgO's barriers on GaN are 2.3 eV for holes and 0.1 for electrons, against a measured 1.2 and 2.8 (Supardan and colleagues, 2019)."], "quench_ps": 14.7, "partly_crystallised": false, "density_g_cm3": 3.873, "optical_permittivity_zz": 3.475, "gap_ev": {"r2scan": 3.534, "hse06": 4.502, "dielectric_dependent_pbe0": 5.557, "dielectric_dependent_pbe0_with_vibrations": 5.276}, "cations": {"Ca": {"anions_around": 4.958, "median_bond_angstrom": 2.338}, "Y": {"anions_around": 5.792, "median_bond_angstrom": 2.27}}, "largest_force_left_ev_angstrom": 0.036, "structure_from_learned_potential": {"lattice_angstrom": [[12.033, 0.0, 0.0], [0.0, 12.033, 0.0], [0.0, 0.0, 12.033]], "sites_fractional": [["Y", 0.4496, 0.7936, 0.6767], ["Ca", 0.4495, 0.0482, 0.2608], ["Y", 0.4115, 0.3854, 0.2272], ["O", 0.91, 0.6081, 0.8609], ["Ca", 0.8602, 0.7938, 0.8471], ["O", 0.506, 0.6693, 0.5577], ["Ca", 0.3917, 0.5435, 0.4798], ["Y", 0.9186, 0.55, 0.246], ["O", 0.3576, 0.8573, 0.5252], ["O", 0.7601, 0.5391, 0.34], ["O", 0.377, 0.4963, 0.8518], ["Y", 0.9186, 0.0902, 0.8356], ["O", 0.1312, 0.5318, 0.8821], ["O", 0.7563, 0.8552, 0.9965], ["O", 0.9569, 0.6914, 0.3562], ["O", 0.4694, 0.9714, 0.7144], ["Y", 0.4149, 0.3465, 0.7442], ["Y", 0.3866, 0.7101, 0.1248], ["Ca", 0.2257, 0.9117, 0.14], ["Y", 0.4629, 0.8028, 0.388], ["Ca", 0.7223, 0.7858, 0.1702], ["Ca", 0.9385, 0.2336, 0.5064], ["O", 0.0034, 0.4198, 0.3699], ["O", 0.2996, 0.4315, 0.6157], ["Y", 0.8748, 0.2734, 0.0275], ["O", 0.4077, 0.7915, 0.9612], ["O", 0.1423, 0.2547, 0.525], ["Ca", 0.7784, 0.708, 0.451], ["Ca", 0.1316, 0.153, 0.9995], ["O", 0.0622, 0.9592, 0.2015], ["O", 0.5742, 0.4398, 0.1574], ["O", 0.7754, 0.1863, 0.1608], ["O", 0.9132, 0.0627, 0.0228], ["O", 0.3772, 0.8658, 0.2387], ["O", 0.8126, 0.3917, 0.8988], ["Y", 0.9738, 0.8677, 0.3436], ["O", 0.7657, 0.2979, 0.4552], ["Ca", 0.9547, 0.6311, 0.676], ["O", 0.3203, 0.1143, 0.3964], ["Ca", 0.7123, 0.3415, 0.2524], ["Y", 0.407, 0.0423, 0.5589], ["O", 0.8382, 0.9493, 0.7549], ["O", 0.2278, 0.0496, 0.6199], ["Y", 0.7959, 0.5479, 0.9865], ["O", 0.838, 0.4273, 0.1266], ["Y", 0.3986, 0.2029, 0.0211], ["Ca", 0.3336, 0.2873, 0.4708], ["O", 0.7917, 0.6068, 0.6023], ["O", 0.2739, 0.2671, 0.8565], ["O", 0.9975, 0.4548, 0.6262], ["O", 0.6407, 0.5923, 0.9021], ["Ca", 0.3936, 0.962, 0.8938], ["Y", 0.1548, 0.0787, 0.4527], ["O", 0.1978, 0.7228, 0.1263], ["O", 0.5661, 0.9843, 0.9425], ["O", 0.837, 0.9306, 0.2295], ["O", 0.0979, 0.9069, 0.4647], ["O", 0.0239, 0.2348, 0.1404], ["O", 0.3623, 0.5194, 0.0878], ["O", 0.6177, 0.9778, 0.1961], ["Y", 0.5165, 0.4935, 0.9894], ["Ca", 0.9785, 0.423, 0.8142], ["Y", 0.5886, 0.7813, 0.9452], ["O", 0.261, 0.3044, 0.1037], ["Ca", 0.5896, 0.5827, 0.2786], ["Ca", 0.6516, 0.9845, 0.7754], ["Ca", 0.2532, 0.5746, 0.7416], ["O", 0.2767, 0.7572, 0.7242], ["O", 0.5739, 0.6817, 0.108], ["O", 0.5088, 0.3171, 0.9194], ["O", 0.8325, 0.8895, 0.4638], ["O", 0.0331, 0.8076, 0.9365], ["O", 0.6424, 0.7783, 0.3432], ["Ca", 0.9436, 0.9489, 0.6014], ["Y", 0.0653, 0.6484, 0.014], ["Ca", 0.1414, 0.8693, 0.8074], ["Y", 0.1902, 0.7869, 0.5578], ["O", 0.8929, 0.67, 0.1025], ["O", 0.0108, 0.257, 0.8904], ["O", 0.7474, 0.1468, 0.8865], ["Y", 0.7076, 0.0384, 0.0502], ["O", 0.1086, 0.0476, 0.8422], ["O", 0.0896, 0.5119, 0.1528], ["O", 0.467, 0.219, 0.1809], ["O", 0.4027, 0.6384, 0.3097], ["O", 0.253, 0.4187, 0.3443], ["Ca", 0.6361, 0.5943, 0.7003], ["Ca", 0.9407, 0.8853, 0.0716], ["Ca", 0.6721, 0.3043, 0.8266], ["Y", 0.1493, 0.1752, 0.72], ["O", 0.5858, 0.4046, 0.6898], ["O", 0.4889, 0.3977, 0.3959], ["O", 0.1996, 0.6189, 0.4902], ["O", 0.0385, 0.7956, 0.6703], ["O", 0.3, 0.0518, 0.0311], ["O", 0.9767, 0.136, 0.6612], ["Ca", 0.8426, 0.4624, 0.4919], ["Ca", 0.5955, 0.315, 0.526], ["O", 0.4482, 0.2193, 0.6044], ["O", 0.6134, 0.7859, 0.7668], ["Ca", 0.203, 0.6127, 0.2878], ["Y", 0.1321, 0.4415, 0.507], ["Y", 0.2499, 0.4289, 0.9678], ["Y", 0.9337, 0.0984, 0.2162], ["Y", 0.1197, 0.3554, 0.2297], ["Y", 0.6962, 0.9593, 0.3579], ["O", 0.5327, 0.9849, 0.4299], ["O", 0.9791, 0.0996, 0.3906]]}, "structure_after_r2scan": {"lattice_angstrom": [[12.108, -0.161, -0.016], [-0.161, 12.16, -0.189], [-0.016, -0.189, 11.817]], "sites_fractional": [["Y", 0.4499, 0.7943, 0.6752], ["Ca", 0.451, 0.0519, 0.2603], ["Y", 0.4096, 0.3843, 0.2257], ["O", 0.9175, 0.604, 0.8617], ["Ca", 0.8654, 0.7899, 0.839], ["O", 0.5065, 0.6676, 0.5574], ["Ca", 0.388, 0.5447, 0.478], ["Y", 0.9196, 0.5513, 0.2468], ["O", 0.357, 0.8556, 0.5242], ["O", 0.7591, 0.5408, 0.3395], ["O", 0.3782, 0.4979, 0.8555], ["Y", 0.9143, 0.0935, 0.8339], ["O", 0.1347, 0.531, 0.8781], ["O", 0.7639, 0.8454, 0.9977], ["O", 0.9447, 0.7017, 0.3528], ["O", 0.472, 0.9718, 0.717], ["Y", 0.4145, 0.3502, 0.7434], ["Y", 0.3878, 0.7094, 0.1219], ["Ca", 0.2246, 0.9103, 0.1424], ["Y", 0.463, 0.8072, 0.3844], ["Ca", 0.7387, 0.7692, 0.1709], ["Ca", 0.9381, 0.2358, 0.511], ["O", 0.0046, 0.4292, 0.3678], ["O", 0.3, 0.4348, 0.6157], ["Y", 0.8723, 0.2734, 0.0273], ["O", 0.4156, 0.7789, 0.9552], ["O", 0.1417, 0.2554, 0.5211], ["Ca", 0.7775, 0.7125, 0.4559], ["Ca", 0.1217, 0.1472, 0.007], ["O", 0.0636, 0.968, 0.2019], ["O", 0.5723, 0.4391, 0.1578], ["O", 0.7764, 0.1885, 0.1624], ["O", 0.9154, 0.064, 0.0229], ["O", 0.3812, 0.867, 0.2329], ["O", 0.8132, 0.387, 0.8938], ["Y", 0.9696, 0.8758, 0.3428], ["O", 0.7652, 0.3002, 0.4556], ["Ca", 0.9639, 0.626, 0.6757], ["O", 0.3199, 0.1105, 0.3976], ["Ca", 0.7107, 0.3453, 0.2502], ["Y", 0.4048, 0.0428, 0.5622], ["O", 0.839, 0.9465, 0.7564], ["O", 0.2264, 0.0528, 0.6211], ["Y", 0.7981, 0.5435, 0.9819], ["O", 0.8367, 0.4276, 0.1255], ["Y", 0.3862, 0.2044, 0.0139], ["Ca", 0.3323, 0.286, 0.4701], ["O", 0.798, 0.611, 0.6066], ["O", 0.2731, 0.2694, 0.853], ["O", 0.9933, 0.447, 0.623], ["O", 0.6456, 0.5895, 0.8989], ["Ca", 0.4041, 0.9496, 0.9004], ["Y", 0.1533, 0.0789, 0.4516], ["O", 0.201, 0.7227, 0.1269], ["O", 0.5766, 0.9673, 0.9445], ["O", 0.8337, 0.9328, 0.2244], ["O", 0.0987, 0.9064, 0.4641], ["O", 0.0191, 0.2366, 0.1458], ["O", 0.3613, 0.5169, 0.0924], ["O", 0.6161, 0.9931, 0.2015], ["Y", 0.5167, 0.4966, 0.991], ["Ca", 0.9797, 0.4188, 0.8128], ["Y", 0.596, 0.7744, 0.9446], ["O", 0.2543, 0.3034, 0.1012], ["Ca", 0.5871, 0.5836, 0.2821], ["Ca", 0.6543, 0.9767, 0.7741], ["Ca", 0.2616, 0.5809, 0.7469], ["O", 0.2762, 0.7635, 0.7258], ["O", 0.5749, 0.6762, 0.1083], ["O", 0.5038, 0.3181, 0.9193], ["O", 0.8312, 0.8937, 0.4653], ["O", 0.0386, 0.8063, 0.9386], ["O", 0.6431, 0.7801, 0.3413], ["Ca", 0.9468, 0.9495, 0.6032], ["Y", 0.0638, 0.6479, 0.0108], ["Ca", 0.1429, 0.8762, 0.8109], ["Y", 0.188, 0.7888, 0.5584], ["O", 0.895, 0.6654, 0.1022], ["O", 0.0141, 0.2592, 0.894], ["O", 0.7462, 0.1475, 0.8903], ["Y", 0.7116, 0.0322, 0.0549], ["O", 0.098, 0.0493, 0.8409], ["O", 0.0903, 0.5128, 0.1482], ["O", 0.4555, 0.2187, 0.1779], ["O", 0.401, 0.6421, 0.3096], ["O", 0.2531, 0.4201, 0.3457], ["Ca", 0.6368, 0.5942, 0.6977], ["Ca", 0.9441, 0.8912, 0.0675], ["Ca", 0.6671, 0.2995, 0.8273], ["Y", 0.1476, 0.1763, 0.7254], ["O", 0.5862, 0.405, 0.6917], ["O", 0.4863, 0.4002, 0.3974], ["O", 0.1947, 0.6193, 0.4935], ["O", 0.0366, 0.7971, 0.673], ["O", 0.2967, 0.0461, 0.0222], ["O", 0.9746, 0.1384, 0.6615], ["Ca", 0.8425, 0.4643, 0.4916], ["Ca", 0.5938, 0.3167, 0.5241], ["O", 0.446, 0.2211, 0.6032], ["O", 0.6147, 0.7834, 0.7625], ["Ca", 0.2073, 0.6112, 0.2854], ["Y", 0.1339, 0.4403, 0.5088], ["Y", 0.2467, 0.4294, 0.9678], ["Y", 0.9289, 0.1027, 0.22], ["Y", 0.1175, 0.3607, 0.2281], ["Y", 0.6946, 0.9585, 0.359], ["O", 0.5327, 0.9853, 0.4341], ["O", 0.9749, 0.095, 0.3964]]}, "run_times": ["r²SCAN and HSE06 on the channel's crystal in our DFT code (8 atoms): 8 s on 16 vCPUs (Intel Xeon).", "melt, quench and vibrations of the glass with PET-MAD, 6 runs (108 atoms): 1,524 to 2,472 s each on 4 vCPUs (AMD EPYC).", "r²SCAN relaxation of the glass in our DFT code, 6 runs (108 atoms): 68 to 1,044 s each on 16 vCPUs (AMD EPYC, Intel Xeon).", "levels of the glass in our DFT code, once with HSE06 and twice with dielectric-dependent PBE0, 6 runs (108 atoms): 237 to 652 s each on 16 vCPUs (AMD EPYC, Intel Xeon).", "melt and quench of the insulator on the channel with PET-MAD, 10 runs (279 atoms): 643 to 1,444 s each on 16 vCPUs (AMD EPYC, Intel Xeon).", "r²SCAN relaxation of the stack in our DFT code, 10 runs (375 atoms): 232 to 498 s each on 16 vCPUs (AMD EPYC, Intel Xeon)."]}